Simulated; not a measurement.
{"formula": "Ba2MgZn3", "space_group": "Cmcm", "property": "orbital make-up of the electronic states", "method": {"name": "r²SCAN, with Löwdin's projections of the states", "program": "our DFT code", "known_error": "In our tests on 61 crystals, our DFT code and VASP agreed within 0.05 eV on a centre and 1 point on a share nine times in ten, but another choice of orbitals often changes a share by 10 to 60% of itself, and typically moves a centre by 0.1 eV, or by 0.3 for an early metal's d and 0.7 for a metal's p."}, "notes": ["Our DFT code projects the states on free atoms' orbitals, made orthogonal by Löwdin's method, and our own script averages over energy, so counts and shares are approximate.", "A shell's centre is the mean energy of the middle 80% of its filled states, over all its element's atoms, and its marks are the means around their 10% and 90% points. Its count includes its share of the bonds, so a formally empty shell has one too.", "In our tests against measurement (in arXiv:1505.05245 and arXiv:2007.11150), r²SCAN put the d states of Zn and Cd 1.6 to 3.2 eV too high.", "Energies are from the Fermi level, and states are counted down to −17 eV. A shell may have gaps between its marks, so its centre is a mean and needn't be a level. Weight in a distant band can pull a mark far out, and the centre too.", "Densities of states are of both spins, and are converged to about 5%, except beside narrow peaks and in dips. Those at the Fermi level are averaged over about 0.1 eV, so beside a steep edge they take in its tail.", "The empty d shell of Ba is projected on for the shares, and not for the counts.", "The d shell of Ba is wide enough to take in part of the neighbours' states, so its weight at the Fermi level can be too high.", "These states are calculated without spin–orbit coupling, which would split Ba 5p."], "caution": "Some of these results are doubtful; see the notes after them.", "values": {"filled_shells": {"Ba 5p": {"electrons_per_atom": 6.0, "centre_eV": -14.15, "lower_mark_eV": -14.4, "upper_mark_eV": -13.9}, "Zn 3d": {"electrons_per_atom": 10.0, "centre_eV": -7.26, "lower_mark_eV": -7.8, "upper_mark_eV": -6.9}}, "states_at_the_fermi_level_per_eV_per_atom": 0.52, "mean_states_per_eV_per_atom_in_ranges_from_the_fermi_level": {"−1.5 to 0 eV": 0.53, "−0.3 to 0 eV": 0.59, "0 to 0.3 eV": 0.55, "0 to 1.5 eV": 0.54}, "shares_at_the_fermi_level_percent": {"Ba 5d": 50, "the rest": 49}, "states_at_the_fermi_level_per_eV_per_atom_of_its_element": {"Ba 5d": 0.78, "Zn 3d": 0.005}}, "structure": {"cell": {"a": 16.341, "b": 8.055, "c": 5.347}, "sites": [["Ba", "8g", 0.1593, 0.3162, 0.25], ["Mg", "4c", 0, 0.674, 0.25], ["Zn", "4a", 0, 0, 0], ["Zn", "8g", 0.1316, 0.9169, 0.25]], "relaxed_in": "r²SCAN", "starting_structure": "a calculated one from the Alexandria database"}, "ground_state": {"method": "r²SCAN", "program": "our DFT code", "energy_above_hull_meV_per_atom": 42, "magnetic_order": "none"}, "notes_on_the_results": {"notes": ["Within 1.5 eV of the Fermi level the density of states, per eV and atom and averaged over about 0.1 eV, is highest (0.86) at −0.50 eV. It stays above half of that from −1.03 to +0.47 eV. Within 1.5 eV of the Fermi level it is lowest (0.14) at −1.45 eV.", "The rest of the states lies in shells that aren't named, such as most elements' outer s, or in no orbital, as between the atoms. At the Fermi level it is so large that the named shells are a poor description. Most metals' empty p shells aren't projected on, so their neighbours' counts and shares take in part of that weight."]}, "run_times": {"this_property": ["Our DFT code, r²SCAN single point with density of states, 2 runs (12 atoms, 175 k-points, 972-point k-mesh for the density of states): 36 s each on 16 vCPUs (AMD EPYC).", "Of these, the runs added for the analysis of the shells (methods run: r²SCAN) used 9.6 vCPU-minutes.", "Of these, the runs added for the analysis of the Fermi level (methods run: r²SCAN) used 9.6 vCPU-minutes.", "A calculation may also rest on runs that weren't added for it."]}}